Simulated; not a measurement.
{"formula": "MgSn2Bi", "space_group": "P2_1/m", "property": "optical response and colour of a metal", "method": {"name": "r²SCAN+rVV10", "program": "dft", "known_error": "In our tests on 21 metals, its reflectance near 633 nm missed the measured one by 4 percentage points in the median, but by 19 to 28 in copper, TiN and AuAl₂, and in an earlier test by 38 in VN."}, "notes": ["The spectrum is that of independent particles, without local fields or spin–orbit coupling. The free electrons' damping isn't calculated, but taken as 0.1 eV. The transitions between bands are smeared by 0.1 eV, and their lifetimes, which would smooth peaks and dips, are left out.", "A reflectance is a flat surface's at normal incidence, and the colour is that of its mirror reflection in daylight. They and ε are means over polarisations. The film is free-standing and has that mean ε, and the sunlight is AM1.5G. The sphere is far smaller than the wavelength, and a value for a range is a mean over photon energy.", "The lowest plasmon is taken as the first energy at which ε₁ rises through zero with an ε₂ under 2, or under 5 if that zero is sharp. The strongest peak of energy loss can lie far higher. Over 8 eV ε₁ often grazes zero, so the plasmon can be many eV wide, and another zero could have counted. Its energy hasn't been tested against measurement."], "values": {"unscreened_plasma_energy_of_free_electrons_eV": 5.45, "least_unscreened_plasma_energy_over_polarisations_eV": 3.78, "polarisation_of_plasmon_and_onset": "in the direction in which the crystal conducts best", "lowest_plasmon_eV": 13.9, "interband_onset_eV": null, "reflectance_percent": {"450 nm": 71, "550 nm": 76, "633 nm": 75, "650 nm": 75}, "permittivity_at_633_nm": {"ε1": -23, "ε2": 33}, "interband_ε2": {"0.5 eV": 69, "0.75 eV": 59, "1 eV": 56, "1.25 eV": 50, "1.5 eV": 55, "2 eV": 31, "3 eV": 12, "5 eV": 4.5}, "plasmonic_quality_−ε1/ε2_at_633_nm": 0.7, "colour_CIELAB": {"L*": 89, "a*": -1, "b*": 3, "C*": 3}, "sunlight_absorbed_by_an_opaque_piece_percent": 27, "daylight_through_a_10_nm_film_percent": 13, "width_of_hyperbolic_range_eV": 0.0, "absorption_of_a_small_sphere_in_water_um2_per_um3": {"400 to 700 nm": 10, "700 to 1350 nm": 2.4}, "mean_interband_ε2_from_800_to_2500_nm": 57}, "structure": {"cell": {"a": 4.511, "b": 4.269, "c": 11.276, "beta": 90.48}, "sites": [["Mg", "2e", 0.1027, 0.25, 0.3735], ["Sn", "2e", 0.1002, 0.25, 0.8666], ["Sn", "2e", 0.3905, 0.25, 0.1132], ["Bi", "2e", 0.386, 0.25, 0.6245]], "relaxed_in": "r²SCAN+rVV10", "starting_structure": "a calculated one from the Alexandria database"}, "ground_state": {"method": "r²SCAN+rVV10", "program": "dft", "energy_above_hull_meV_per_atom": 110, "magnetic_order": "none"}, "notes_on_the_results": {"notes": ["The free electrons' plasma energy is 5.45 eV (6.8 along b, 5.4 at 10° from a and 3.8 at 11° from c). The plasmon is given for light polarised in the direction in which the crystal conducts best. With the transitions between bands, the lowest plasmon lies at 13.90 eV, where that polarisation's ε₁ rises through zero and ε₂, with the free electrons' part, is 0.24.", "For light polarised in the direction in which the crystal conducts best, the ε₂ of the transitions between bands is already over 1 at 0.3 eV, the lowest energy that is looked at, so no onset is given. A clear window, in which it stays under 1 just above the plasmon, is looked for only where the plasmon lies under 5 eV.", "At 633 nm, depending on the polarisation, the reflectance runs from 72 to 79%, a contrast of 7 points.", "The absorption of a small sphere of it in water has no strong, clear peak between 0.5 and 5 eV, but rises to 73 μm² per μm³ by 5 eV. The sphere's plasmon needs ε₁ near −3.5 and a small ε₂.", "From 0.44 eV to 1.49 eV, ε₁ is negative for one polarisation and positive for another. But to count as hyperbolic it has to be larger in size than ε₂ in both, and no such range is 0.05 eV wide. Within that stretch it comes nearest at 0.84 eV, where ε is −65 + 64i along b and 28 + 70i nearly perpendicular to the ab plane."]}, "run_times": {"this_property": ["r²SCAN+rVV10 single point with independent-particle optics (8 atoms, 288 k-points, 144-point k-mesh for the optics, 116 bands, k·p interpolation between the k-points): 43 s on 16 vCPUs (AMD EPYC)."]}}